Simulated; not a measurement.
{"formula": "Li3NpS4", "space_group": "P2/c", "property": "Mössbauer parameters", "of": {"nucleus": "237Np"}, "method": {"name": "r²SCAN", "program": "dft", "known_error": "In our tests its isomer shifts missed 6 measured ones by 6 mm/s on average, of a range of 92."}, "notes": ["The parameters are for atoms at rest. They are calculated with harder PAW data than usual. Velocities are for the γ ray of 59.54 keV. The coupling is eQVzz, for the ground level's tabulated quadrupole moment Q of +3886 mb (Stone, IAEA, INDC(NDS)-0833, 2021).", "The isomer shift is against NpAl₂, from the density at the nucleus by a straight line that is fitted to the measured shifts of 6 sites. So few sites, of which only one is in a metal, make the known error itself unsure. The one of Np(VI) was missed by 16 mm/s when it was left out of the fit. We haven't compared this nucleus's calculated couplings with measured ones.", "Spin–orbit coupling is left out, which can move the gradients at and beside Np. In our tests it moved some heavy elements' by next to nothing, and Bi's in Bi₂Se₃ by over half.", "The gradients are those of the magnetic state, whose order, uneven filling of the orbitals or slight distortion can give a site a gradient or an asymmetry that the structure's symmetry forbids.", "The remaining notes are on the crystal's structure and ground state.", "A partly filled 5f shell has several states in r²SCAN, and a calculation can end in one that is up to 0.1 eV per atom above the lowest, with another gap and another ranking of the magnetic orders.", "The ground state's moments on neptunium are the spins alone, without the orbital moments that spin–orbit coupling brings. The real moments on neptunium, and their order, may be quite different, or they may vanish.", "r²SCAN puts the filled 5f levels of neptunium too high and the empty ones too low, so the real gap may be much wider than r²SCAN's.", "With spin–orbit coupling a gap in r²SCAN is usually too narrow, so it needn't be nearer the real one than the gap without.", "r²SCAN can choose the wrong magnetic order, or give one to a crystal that really has none."], "values": {"sites": {"Np": {"isomer_shift_mm_per_s": -22, "quadrupole_coupling_mm_per_s": null}}}, "structure": {"cell": {"a": 6.459, "b": 7.55, "c": 6.606, "beta": 110.25}, "sites": [["Li", "2e", 0, 0.1047, 0.25], ["Li", "2e", 0, 0.641, 0.25], ["Li", "2f", 0.5, 0.8827, 0.25], ["Np", "2f", 0.5, 0.3581, 0.25], ["S", "4g", 0.2469, 0.1273, 0.0119], ["S", "4g", 0.2624, 0.3862, 0.5005]], "relaxed_in": "r²SCAN", "starting_structure": "a calculated one from the Alexandria database"}, "ground_state": {"method": "r²SCAN", "program": "dft", "energy_above_hull_meV_per_atom": 42, "magnetic_order": "antiferromagnetic"}, "notes_on_the_results": {"notes": ["At Np the calculation gives a quadrupole coupling eQVzz of −9.28 mm/s, from Vzz = −4.74 towards a neighbouring S and η = 0.11, with Vzz in 10²¹ V/m².", "No quadrupole coupling is given as a value, since the f shell may be partly filled, and this calculation can't be relied on for which of its orbitals are filled.", "No hyperfine field is given, since at Np it usually comes mostly from the 5f electrons' orbital moment, which needs spin–orbit coupling."]}, "run_times": {"this_property": ["r²SCAN single point with electric field gradients (32 atoms, 72 k-points, spin-polarised, 800 eV cutoff): 2.3 min on 16 vCPUs (Intel Xeon)."]}}